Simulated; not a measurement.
{"formula": "ScGaSi", "space_group": "Cmcm", "property": "relaxed structure and formation energy", "method": {"name": "r²SCAN", "program": "dft", "known_error": "On alloys and other crystals with few anions or none in our tests, it missed measured formation enthalpies by 0.05 eV per atom and volumes by 1.5% on average. Its competing phases and elements may have used any of our builds. Put on one zero, their energies agreed within 0.13 meV per atom in nine of ten, but about one magnetic run in fifty ended in another state."}, "notes": ["A learned potential took the relaxation's first steps, and DFT finished it. No distortion of lower symmetry was looked for, except any that an order of spins or orbitals brings, so the crystal may be unstable against one.", "The hull is built from a list of measured and predicted phases of these elements, in the same method. Most of those were relaxed by a learned potential and then loosely by DFT, which in a few left the potential's cell as it was.", "In our tests the cohesive energies of 22 transition metals missed by 0.4 eV per atom on average, and a compound carries its elements' errors in proportion.", "The states at the Fermi level are averaged over about 0.1 eV.", "The formation energy is relative to hcp Sc (ferromagnetic in r²SCAN, unlike the real metal; the moments lower that metal by about 40 meV per Sc atom), α-Ga and diamond Si.", "Our list of phases has no other structure of this formula, so none was compared."], "structure": {"cell": {"a": 4.002, "b": 14.325, "c": 3.658}, "sites": [["Sc", "4c", 0, 0.0915, 0.25], ["Ga", "4c", 0, 0.7401, 0.25], ["Si", "4c", 0, 0.4418, 0.25]], "relaxed_in": "r²SCAN", "before_relaxation": {"source": "a calculated one from the Alexandria database", "space_group": "Cmcm", "cell": {"a": 4.03, "b": 14.414, "c": 3.656}, "sites": [["Sc", "4c", 0, 0.0908, 0.25], ["Ga", "4c", 0, 0.7393, 0.25], ["Si", "4c", 0, 0.4412, 0.25]]}}, "values": {"formation_energy_eV_per_atom": -0.524, "energy_above_hull_meV_per_atom": 91, "cohesive_energy_eV_per_atom": 4.37, "band_gap_eV": 0.0, "states_at_fermi_level_per_eV_per_atom": 0.49, "unenhanced_sommerfeld_coefficient_mJ_per_K2_per_mol_of_atoms": 1.16, "density_g_per_cm3": 4.52, "volume_Å3_per_atom": 17.48, "magnetic_order": "none", "dimensions_of_bonding": 3, "is_polar": false, "nearest_neighbours_Å": {"Si–Si": 2.47, "Ga–Ga": 2.73, "Sc–Si": 2.75}, "neighbours": {"Sc": "6 Si (4 at 2.75 and 2 at 2.93 Å), 4 Ga (2 at 2.92 and 2 at 3.03 Å) and 2 Sc at 3.20 Å", "Ga": "4 Ga at 2.73 Å, 4 Sc (2 at 2.92 and 2 at 3.03 Å) and 2 Si at 3.18 Å", "Si": "2 Si at 2.47 Å (95° apart), 6 Sc (4 at 2.75 and 2 at 2.93 Å) and 2 Ga at 3.18 Å"}, "lowest_mixture_of_other_formulas": [{"formula": "ScGa3", "space_group": "Pm-3m", "share_of_atoms": 0.444, "formation_energy_eV_per_atom": -0.513, "structure_is_from": "the Materials Project"}, {"formula": "ScSi", "space_group": "Cmcm", "share_of_atoms": 0.444, "formation_energy_eV_per_atom": -0.87, "structure_is_from": "the Materials Project"}, {"formula": "Si", "share_of_atoms": 0.111}], "energy_above_that_mixture_meV_per_atom": 91}, "notes_on_the_results": {"notes": ["No lower state came from starting with parallel or opposed spins."]}, "run_times": {"relaxation_and_ground_state": ["The learned potential PET-MAD, first guess at the structure, which DFT may not use (6 atoms): 13 s on 4 vCPUs (Intel Xeon).", "r²SCAN single point, 10 runs: from 5 s (6 atoms, 320 k-points, light settings) to 15 s (12 atoms, 160 k-points, spin-polarised, light settings) on 4 vCPUs (Intel Xeon), summing to 1.7 min.", "r²SCAN single point, 3 runs (12 atoms, spin-polarised, light settings): from 8 s (168 k-points) to 10 s (192 k-points) on 16 vCPUs (Intel Xeon), summing to 27 s.", "r²SCAN relaxation (6 atoms, 384 k-points, 6 steps): 17 s on 4 vCPUs (Intel Xeon).", "r²SCAN relaxation (6 atoms, 880 k-points, 4 steps): 7 s on 16 vCPUs (Intel Xeon).", "r²SCAN single point with band energies (6 atoms, 448 k-points, bands at 330 k-points): 7 s on 16 vCPUs (Intel Xeon).", "Together these used 20 vCPU-minutes."]}}